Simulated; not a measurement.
{"formula": "K2Sr2PuO6", "space_group": "C2/m", "property": "Bader charges", "method": {"name": "r²SCAN+U (U = 1 eV on Pu), with Bader's analysis of the density", "program": "our DFT code", "known_error": "In our tests on over 100 crystals, our DFT code's and VASP's mean charges of an element differed by 0.01 e in the median, and by about 0.3 e at most, in perchlorates, where our DFT code's match a calculation with all the electrons."}, "notes": ["A Bader charge is not an oxidation state: in a salt it's usually smaller, and in an alloy it also counts how the atoms share the space.", "Our own script averages the atoms' charges, and gives any maximum of the density on a bond between two like atoms of a non-metal or metalloid to those atoms.", "The values leave out spin–orbit coupling.", "The remaining notes are on the crystal's structure and ground state.", "r²SCAN+U can choose the wrong magnetic order, or give one to a crystal that really has none."], "caution": "The crystal's structure or ground state is in some doubt; see the notes after the results.", "structure": {"cell": {"a": 6.31, "b": 10.591, "c": 6.541, "beta": 107.58}, "sites": [["K", "4g", 0, 0.168, 0], ["Sr", "4h", 0, 0.3369, 0.5], ["Pu", "2c", 0, 0, 0.5], ["O", "4i", 0.2133, 0, 0.3165], ["O", "8j", 0.1966, 0.1459, 0.6795]], "relaxed_in": "r²SCAN+U (U = 1 eV on Pu)", "starting_structure": "a calculated one from the Alexandria database"}, "values": {"mean_charges_e": {"K": 0.84, "Sr": 1.58, "Pu": 2.6, "O": -1.24}, "mean_basin_volumes_Å3": {"K": 21.1, "Sr": 17.6, "Pu": 14.2, "O": 17.9}}, "ground_state": {"method": "r²SCAN+U", "program": "our DFT code", "energy_above_hull_meV_per_atom": 48, "magnetic_order": "ferromagnetic", "kind_of_order_is_decided_in_this_method": false}, "notes_on_the_results": {"notes": ["The basins leave out 5% of the cell, where the density is under 0.001 electrons per bohr³.", "The remaining notes are on the crystal's structure and ground state.", "The ground state's moments on plutonium are the spins alone, without the orbital moments that spin–orbit coupling brings. The real moments on plutonium, and their order, may be quite different, or they may vanish.", "The magnetic order is undecided, since the lowest states are too close to rank with confidence."]}, "run_times": {"this_property": ["Our DFT code, r²SCAN+U single point with Bader charges (11 atoms, 192 k-points, spin-polarised): 24 s on 16 vCPUs (AMD EPYC)."]}}